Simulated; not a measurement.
{"formula": "MnCoSn4", "space_group": "I4/m", "property": "relaxed structure and formation energy", "method": {"name": "r²SCAN", "program": "dft", "known_error": "On magnetic metals in our tests, it missed measured formation enthalpies by 0.08 eV per atom and volumes by 2% on average. Its competing phases and elements may have used any of our builds. Put on one zero, their energies agreed within 0.13 meV per atom in nine of ten, but about one magnetic run in fifty ended in another state."}, "notes": ["A learned potential took the relaxation's first steps, and DFT finished it. No distortion of lower symmetry was looked for, except any that an order of spins or orbitals brings, so the crystal may be unstable against one.", "The values with spin–orbit coupling rest on a further run, with no atom moved and the spins started along c. All the others leave it out.", "The hull is built from a list of measured and predicted phases of these elements, in the same method. Most of those were relaxed by a learned potential and then loosely by DFT, which in a few left the potential's cell as it was.", "In our tests the cohesive energies of 22 transition metals missed by 0.4 eV per atom on average, and a compound carries its elements' errors in proportion.", "The states at the Fermi level are averaged over about 0.1 eV.", "A label such as Mn1 counts that element's sites, in the structure's order.", "r²SCAN puts the magnetic metals Cr, Fe and Co too low in energy beside many of their compounds, so one that has been made can seem unstable, most of all where that element is among its competing phases. In our tests, the formation energies of CoSb, Co₂P, Zr₂Co, HfCo₂, FeGe, FeSi and Cr₃Si lay about 0.1 to 0.2 eV per atom above measured ones, but those of Pt's alloys with Cr or Fe (CrPt₃, FePt, FePt₃ and Fe₃Pt) lay about as far below. r²SCAN puts grey tin, the reference for Sn, about 0.1 eV per atom too far below white tin, the metal (against the real difference in Mehl et al., arXiv:2010.07168). So a metal's formation energy can be about 0.1 eV too high for each Sn atom, as our fit to measured intermetallics also finds, with a wide scatter. That changes its energy above the hull only where elemental Sn is a competing phase.", "r²SCAN can give a metal moments that are too large, or that the real one lacks, and can choose the wrong order."], "caution": "Some of these results are doubtful; see the notes after them.", "structure": {"cell": {"a": 6.48, "c": 11.56}, "sites": [["Mn", "2a", 0, 0, 0], ["Mn", "2b", 0, 0, 0.5], ["Co", "4e", 0, 0, 0.2337], ["Sn", "16i", 0.1581, 0.333, 0.3644]], "relaxed_in": "r²SCAN", "before_relaxation": {"source": "a calculated one from the Alexandria database", "space_group": "I4/mcm", "cell": {"a": 6.453, "c": 11.55}, "sites": [["Mn", "4c", 0, 0, 0], ["Co", "4a", 0, 0, 0.25], ["Sn", "16l", 0.1641, 0.6641, 0.1345]]}}, "values": {"formation_energy_eV_per_atom": 0.069, "energy_above_hull_meV_per_atom": 136, "cohesive_energy_eV_per_atom": 3.43, "band_gap_eV": 0.0, "states_at_fermi_level_per_eV_per_atom": 0.22, "unenhanced_sommerfeld_coefficient_mJ_per_K2_per_mol_of_atoms": 0.51, "density_g_per_cm3": 8.06, "volume_Å3_per_atom": 20.22, "magnetic_order": "ferrimagnetic", "kind_of_order_is_decided_in_this_method": true, "net_moment_μB_per_formula_unit": 1.01, "formation_energy_with_spin_orbit_eV_per_atom": 0.072, "band_gap_with_spin_orbit_eV": 0.0, "states_at_fermi_level_with_spin_orbit_per_eV_per_atom": 0.23, "dimensions_of_bonding": 3, "is_polar": false, "nearest_neighbours_Å": {"Mn–Co": 2.7, "Co–Sn": 2.71, "Mn–Sn": 2.86}, "neighbours": {"Mn1": "2 Co at 2.70 Å and 8 Sn at 2.92 Å", "Mn2": "8 Sn at 2.86 Å and 2 Co at 3.08 Å", "Co": "2 Mn at 2.70 and 3.08 Å and 8 Sn (4 at 2.71 and 4 at 2.83 Å)", "Sn": "2 Co at 2.71 and 2.83 Å, 2 Mn at 2.86 and 2.92 Å and 9 Sn at 2.98 to 3.49 Å"}, "lowest_mixture_of_other_formulas": [{"formula": "Sn", "share_of_atoms": 0.611}, {"formula": "Co2MnSn", "space_group": "Fm-3m", "share_of_atoms": 0.222, "formation_energy_eV_per_atom": -0.132, "structure_is_from": "the Materials Project"}, {"formula": "Mn2Co", "space_group": "I4/mmm", "share_of_atoms": 0.167, "formation_energy_eV_per_atom": -0.227, "structure_is_from": "our own calculations"}], "energy_above_that_mixture_meV_per_atom": 136}, "notes_on_the_results": {"notes": ["The crystal's relaxation began in space group I4/mcm with 12 atoms in the primitive cell, and didn't keep that symmetry.", "The formation energy is relative to antiferromagnetic δ-Mn (lower in r²SCAN than its usual form), ferromagnetic fcc Co (lower in r²SCAN than its usual form) and grey Sn.", "Another structure of this formula, one from the Materials Project in space group I422, lies 10 meV per atom below the crystal. That structure has a formation energy of 0.059 eV per atom and 19.5 Å³ per atom, and is listed with 6 atoms in its primitive cell. On its own mesh of k-points, that structure's gap is zero in r²SCAN.", "Against the structure on which the magnetic orders were first compared, the lowest one's relaxation strains the crystal by up to 2.1% and shifts atoms by up to 0.18 Å.", "Its electrons could fill whole bands, but these overlap the next by at least 0.83 eV."]}, "run_times": {"relaxation_and_ground_state": ["The learned potential PET-OMat, first guess at the structure, which DFT may not use (12 atoms): 8 s on 4 vCPUs (AMD EPYC).", "r²SCAN single point, 6 runs (12 atoms, spin-polarised): from 15 s (36 k-points) to 75 s (200 k-points, light settings) on 4 vCPUs (AMD EPYC), summing to 3.5 min.", "r²SCAN single point, 15 runs (spin-polarised): from 11 s (12 atoms, 200 k-points, light settings) to 49 s (48 atoms, 64 k-points, light settings) on 16 vCPUs (AMD EPYC), summing to 5.2 min.", "r²SCAN relaxation, 5 runs (spin-polarised): from 15 s (12 atoms, 200 k-points, 5 steps) to 34 s (24 atoms, 72 k-points, 5 steps) on 16 vCPUs (AMD EPYC), summing to 2.0 min.", "r²SCAN single point with band energies (12 atoms, 432 k-points, bands at 126 k-points, spin-polarised): 37 s on 16 vCPUs (AMD EPYC).", "r²SCAN single point with density of states (12 atoms, 75 k-points, 600-point k-mesh for the density of states, spin-polarised): 15 s on 16 vCPUs (AMD EPYC).", "r²SCAN+SOC single point with density of states (12 atoms, 75 k-points, 600-point k-mesh for the density of states): 39 s on 16 vCPUs (AMD EPYC).", "Together these used 2.6 vCPU-hours."]}}